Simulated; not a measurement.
{"fragment": "CHCHCHC", "formula": "C4H3", "covered_by": "I*, 3 in the cell, or 3.0 a nm²", "face": "Rh(111)", "about": "Part of a network of reactions for the thermal atomic layer deposition of Rh on itself. The slab was cut from the crystal at rev-vdW-DF2's lattice (a = 3.811 Å), and is 6.6 Å thick, with its lowest 50% of atoms held. In rev-vdW-DF2's tests of this slab with Cl, CO and an adatom, a finer k-mesh than the energies' moved an energy of adsorption by up to 0.01 eV (0.6%), a wider cell (where the site was the same) by 0.04 eV (2.1%), and more held layers by 0.06 eV (3.0%), where the percentages are of those energies' mean size. The clean slab has no moment in rev-vdW-DF2, but r²SCAN+rVV10 has a magnetic state that is 3 meV an atom lower, which isn't used.", "method": "Plane-wave PAW DFT in our DFT code. rev-vdW-DF2 made the structures and vibrations, from starts that learned potentials proposed, and r²SCAN+rVV10, optB88-vdW and RPBE are single points on those structures. optB88-vdW is close kin to rev-vdW-DF2, so their agreement shows little. RPBE has no dispersion, so it binds large fragments too weakly, to the slab and to each other. A star marks what is adsorbed. Energies are electronic, with no zero-point energy unless they say so. PET-MAD ran with D3 dispersion. The slab is Rh64, with its lowest 32 atoms held, in a cell of 1.01 nm² by 22.5 Å, with a dipole correction. Its k-mesh is 2×2 shifted for structures and 3×3 shifted for energies, which are extrapolated from a Gaussian smearing of 0.2 eV. Each energy had a search for lower electronic states. rev-vdW-DF2's also tested for a magnet, and the other methods have spin only where it found one. In a bond or a structure the slab's atoms are marked (s) and the layer's (l), and z is from the slab's highest atom under the layer alone. Atoms count as bonded within 1.22 times the sum of their covalent radii plus 0.1 Å, and hollows of different stacking aren't told apart. Wavenumbers are with the slab held still, so by the reduced mass the stretch of a bond to one of its atoms is too low, by up to about half where that atom is much the lighter. The layer is held still too, so the stretch of a heavy atom's bond to one of its light atoms can be several times too low. The layer's copies are spectators, and whatever the equation names is added to them. Every structure has that same count, which stay whole on the slab but are arranged anew, and its energy is taken against the layer alone, as its own search arranged it, which needn't be the lowest way. What is added can squeeze the spectators into the rest of a small cell, which can cost more than on a wide face at this coverage. Only a metal atom that is added, bare or in a complex, may bond to spectators, and not if one of its ligands is their like. Any other bond to one counts as another species, and so as another step. Whether such a layer would form, or last at a process's temperature, isn't tested here.", "the_layer_alone_in_rev-vdW-DF2": {"copies_by_their_bonds": {"I to 3 Rh": 3}}, "known_errors": ["Against 9 binding energies of H, O and small molecules on Ru, Rh and Ir, derived from measurements, the mean absolute error was 0.33 eV (29% of the mean size) in rev-vdW-DF2, 0.49 (43%) in r²SCAN+rVV10, 0.33 (29%) in optB88-vdW and 0.29 (25%) in RPBE. In rev-vdW-DF2, all of them were too strong. RPBE's error is mostly that of NH₃ and two alkanes, which it binds too weakly or not at all. In rev-vdW-DF2, 7 differences between them of over 0.2 eV (0.61 on average) were 25% off, and 100% had the right sign. So rev-vdW-DF2 missed our pass mark (0.2 eV and 25%, with differences under 50% off and 85% right in sign). Trends between faces are barely tested. No measured case had a halogen, a precursor or a large ligand, or was on Mo or a compound.", "That check is of clean faces. Among spectators only two values were checked, water's binding among O on Ru and CO's barrier to burning among O on Rh (with 0.44 of a layer, against the measured 0.5), and the mean absolute error was 0.18 eV (20% of the mean size) in rev-vdW-DF2, 0.33 (37%) in r²SCAN+rVV10, 0.18 (21%) in optB88-vdW and 0.27 (30%) in RPBE. These are too few for a pass.", "A lower arrangement may exist. A fragment that is no step's reactant has seldom had such a start.", "Of 161 random states and tops on covered faces, a search twice as long from another seed found one lower by over 0.1 eV for 29 (18%), by 1.12 eV at most, and only a higher one for 25. It found one for 1 of the 2 that had none.", "In 14 random cases with no spin in the narrower cells, VASP's r²SCAN+rVV10 gave the saddles' heights over their two ends within 0.008 eV of this program's on average (1.0% of their mean size), and 0.04 eV at worst."], "search": "The learned potential PET-MAD relaxed 72 starts, and then 32 changes to the lowest. Some were set aside, as it broke up (6 starts); it bonded to a spectator (6 starts). Another learned potential relaxed the lowest again. DFT relaxed 5 of the proposed structures.", "reaction": "4 CH4(g) → CHCHCHC* + 6.5 H2(g)", "its_energy_eV": {"covered": {"rev-vdW-DF2": 3.89, "r²SCAN+rVV10": 4.2, "optB88-vdW": 4.03, "RPBE": 5.51, "range": "1.62 eV, 37% of their mean size (0.31 eV without RPBE)", "signs": "agree"}, "clean": {"rev-vdW-DF2": 3.7, "r²SCAN+rVV10": 4.01, "optB88-vdW": 3.88, "RPBE": 5.26}}, "rise_from_the_clean_face_eV": {"rev-vdW-DF2": 0.19, "r²SCAN+rVV10": 0.19, "optB88-vdW": 0.15, "RPBE": 0.25, "range": "0.10 eV, 51% of their mean size (0.04 eV without RPBE)", "signs": "agree"}, "in_rev-vdW-DF2": {"bonded": "C to 3 Rh (×2); C to 1 Rh (×2)", "bonded_on_the_clean_face": "C to 3 Rh (×2); C to 1 Rh (×2)", "bonds_to_the_slab_Å": {"C1–Rh(s)": [1.94, 1.99, 2.03], "C2–Rh(s)": [2.21], "C4–Rh(s)": [2.28], "C6–Rh(s)": [2.04, 2.09, 2.31]}, "own_bonds_Å": {"C1–C2": 1.43, "C2–H3": 1.09, "C2–C4": 1.45, "C4–H5": 1.1, "C4–C6": 1.44, "C6–H7": 1.12}, "bader_charge_e": -0.55, "bader_charges_e": {"C1": -0.33, "C2": -0.06, "H3": 0.06, "C4": -0.05, "H5": 0.05, "C6": -0.27, "H7": 0.05}, "work_function_eV": {"the_layer_alone": 4.59, "with_it": 4.31}, "wavenumbers_cm-1": "177 225 325 349 434 470 513 523 697 727 764 838 950 1035 1100 1142 1288 1328 2774 3037 3060", "to_the_nearest_spectators_Å": ["H7–I(l) 3.52", "H7–I(l) 3.56", "C1–I(l) 4.27"], "structure_Å": "C1 0.00 0.00 1.23; C2 -1.14 -0.14 2.08; H3 -1.29 -0.98 2.77; C4 -1.91 1.09 2.20; H5 -2.65 1.21 2.99; C6 -1.32 2.23 1.54; H7 -1.35 3.21 2.07; Rh(s) -1.40 -0.77 -0.02; Rh(s) 0.03 1.65 0.12; Rh(s) 1.36 -0.76 0.06; Rh(s) -2.71 1.58 0.13; Rh(s) -1.35 3.93 -0.03; I(l) -4.06 5.46 2.17; I(l) 1.37 5.51 2.17; I(l) 4.08 0.82 2.17"}, "run_times": ["a search for a fragment's layers with the learned potential PET-MAD (74 atoms): 710 s on 16 vCPUs (AMD EPYC).", "anneals by molecular dynamics, and relaxations with a learned potential, and not DFT (67 atoms): 91 s on one shared H100.", "relaxations with a learned potential, and not DFT, 2 runs (67 to 74 atoms): 1 to 2 s each on one shared H100.", "rev-vdW-DF2 relaxation of a slab in our DFT code, 9 runs (67 to 74 atoms): 32 to 360 s each on 16 vCPUs (AMD EPYC, Intel Xeon).", "rev-vdW-DF2 single point on a slab in our DFT code, with a search for lower electronic states, 3 runs (67 to 74 atoms): 73 to 497 s each on 16 vCPUs (AMD EPYC, Intel Xeon).", "a search for a fragment's poses with the learned potential PET-MAD (71 atoms): 316 s on 16 vCPUs (AMD EPYC).", "a search for a fragment's poses among spectators with the learned potential PET-MAD (74 atoms): 303 s on 16 vCPUs (Intel Xeon).", "r²SCAN+rVV10 single point on a slab in our DFT code, with a search for lower electronic states, 2 runs (67 to 74 atoms): 119 to 373 s each on 16 vCPUs (AMD EPYC, Intel Xeon).", "optB88-vdW single point on a slab in our DFT code, with a search for lower electronic states, 2 runs (67 to 74 atoms): 34 to 54 s each on 16 vCPUs (AMD EPYC).", "RPBE single point on a slab in our DFT code, with a search for lower electronic states, 2 runs (67 to 74 atoms): 30 to 109 s each on 16 vCPUs (AMD EPYC, Intel Xeon).", "rev-vdW-DF2 force constants of an adsorbate by finite differences in our DFT code, 2 runs (74 atoms): 256 to 462 s each on 16 vCPUs (AMD EPYC)."]}